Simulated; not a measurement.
{"formula": "MgTi2In4", "space_group": "I4/mmm", "property": "magnetic ground state among collinear orders", "method": {"name": "r²SCAN", "program": "our DFT code", "known_error": "On metals with no moment on V to Ni or in an f shell in our tests, it told rightly whether a magnet has a net moment or is an antiferromagnet in 4 of 7, gave moments to 7 of 18 that have no magnetic order, and made weak magnets' moments several times too large. Its competing phases and elements may have used any of our builds. Put on one zero, their energies agreed within 0.13 meV per atom in nine of ten, but about one magnetic run in fifty ended in another state."}, "notes": ["The moments are spins alone, and a site's is that within a sphere whose radius is about 0.4 of its atom's shortest bond.", "r²SCAN can give a metal moments that are too large, or that the real one lacks, and can choose the wrong order."], "caution": "Some of these results are doubtful; see the notes after them.", "structure": {"cell": {"a": 7.12, "c": 6.114}, "sites": [["Mg", "2a", 0, 0, 0], ["Ti", "4c", 0, 0.5, 0], ["In", "8f", 0.25, 0.25, 0.25]], "relaxed_in": "r²SCAN", "starting_structure": "a calculated one from the Alexandria database"}, "values": {"magnetic_order": "antiferromagnetic", "kind_of_order_is_decided_in_this_method": true, "net_moment_μB_per_formula_unit": 0.0, "site_moments_μB": {"Ti": [0.7, -0.7]}, "list_of_orders": [{"order": "the ground state's order (spins opposed in none of the Ti–Ti pairs at 3.06 Å and all at 5.03 Å)", "energy_meV_per_magnetic_atom": -14.1}, {"order": "spins opposed in none of the Ti–Ti pairs at 3.06 Å and half at 5.03 Å", "energy_meV_per_magnetic_atom": -5.8}, {"order": "parallel spins", "energy_meV_per_magnetic_atom": 0}, {"order": "spins opposed in half of the Ti–Ti pairs at 3.06 Å and none at 5.03 Å", "energy_meV_per_magnetic_atom": 17.2}, {"order": "spins opposed in all of the Ti–Ti pairs at 3.06 Å and none at 5.03 Å", "energy_meV_per_magnetic_atom": 35}]}, "ground_state": {"method": "r²SCAN", "program": "our DFT code", "energy_above_hull_meV_per_atom": 83}, "repeats": [{"of": "relaxation and ground state", "report": ["VASP relaxed MgTi₂In₄ again in r²SCAN, from our DFT code's structure but with its own starting spins, with VASP's own PAW files and energies of the elements. Our DFT code's values are in brackets.", "It has space group I4/mmm, with a = 7.110 Å (7.120 Å), c = 6.125 Å (6.114 Å).", "Formation energy: −0.148 eV per atom (−0.146).", "Volume: 22.12 Å³ per atom (22.14).", "Gap: 0.00 eV (0.00).", "Net moment: 0.00 μB per formula unit (0.00).", "Largest site moment: 0.70 μB (0.70).", "Magnetism: antiferromagnetic, with no net moment. Spins are parallel out to 3.06 Å, and opposed in all of the Ti–Ti pairs at 5.03 Å and in all at 5.89 Å. The spins form alternating (100) layers, 3.6 Å apart. The moments within atomic spheres, whose radii are about 0.4 of each atom's shortest bond and so grow with it, are Ti ±0.70 μB.", "This is the lowest state found from ten collinear starts. On the structure relaxed from parallel spins, rougher runs with fewer k-points give the states these energies in meV per Ti, by the share of Ti–Ti pairs that are opposed: this order (none at 3.09 Å and all at 5.00 Å), −9.4; none at 3.09 Å and half at 5.00 Å, −0.4; parallel (0.5 μB on Ti), 0; half at 3.09 Å and none at 5.00 Å, +17.1; all at 3.09 Å and none at 5.00 Å, +29. With each relaxed and with the full k-points, this state lies 14.1 meV per Ti below parallel spins. The list leaves out further states, from +25 up."], "run_times": {"this_calculation": ["VASP, r²SCAN single point, 7 runs (light settings): from 3.3 min (7 atoms, 3×3×3 k-mesh, spin-polarised) to 35 min (14 atoms, 108 k-points, spin-polarised) on 4 vCPUs (AMD EPYC), summing to 1.7 h.", "VASP, r²SCAN single point, 8 runs (spin-polarised): from 5.1 min (7 atoms, 7×7×7 k-mesh) to 76 min (14 atoms, 108 k-points, light settings) on 16 vCPUs, summing to 3.8 h.", "The learned potential PET-OMat, finite-difference Hessian to precondition DFT's relaxation, 4 runs: from 9 s to 9 s (both of those: 7 atoms) on 4 vCPUs (Intel Xeon), summing to 36 s.", "VASP, r²SCAN relaxation, 4 runs (spin-polarised): from 9.1 min (7 atoms, 7×7×7 k-mesh, 3 steps) to 38 min (14 atoms, 144 k-points, 4 steps) on 16 vCPUs, summing to 68 min.", "VASP, r²SCAN single point with band energies (14 atoms, 144 k-points, bands at 61 k-points, spin-polarised): 37 min on 16 vCPUs (AMD EPYC).", "Together these used 95 vCPU-hours."]}}], "notes_on_the_results": {"notes": ["By their coarse meshes of k-points, the list's energies can be several meV off.", "Spins are parallel out to 3.06 Å, and opposed in all of the Ti–Ti pairs at 5.03 Å and in all at 5.89 Å. The spins form alternating (100) layers, 3.6 Å apart.", "This is the lowest state found from ten collinear starts. The list's distances and energies, per Ti, are from rougher runs with fewer k-points, on the structure relaxed from parallel spins. With the two compared states relaxed and with the full k-points, this state lies 12.3 meV per Ti below parallel spins. The list leaves out further states, from +23 up."]}}